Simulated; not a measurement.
{"formula": "BiScS2", "space_group": "R-3m", "property": "surface energy and work function", "of": {"face": "(1 0 -1 1)", "termination": "half a plane of Bi, with S at 0.35 Å beneath it as cut"}, "method": {"name": "r²SCAN on a slab", "program": "dft", "known_error": "In our r²SCAN tests, work functions were 0.2 eV too low on average and up to 0.7 (37 faces of 16 crystals), and five elements' mean surface energies within 21% of measurement; compounds' are untested."}, "notes": ["The surface stress is rough: in our test on one face of a metal, it went from 0.8 to 1.9 N/m with the mesh and the thickness.", "The cut leaves half of one plane on each side, and a face that ends in a whole plane can have very different values.", "The cut breaks 6.4 Sc–S (2.56 Å), 6.4 Sc–Sc (3.68 Å) and 3.2 Bi–S (2.78 Å) bonds per nm², for the two new faces together.", "The slab is bare and stoichiometric. A learned potential (PET-OMat) chose its cut and starting positions, from which r²SCAN relaxed it, with its middle held. A reconstruction may have been missed, and no other thickness was tried.", "The values leave out spin–orbit coupling."], "values": {"surface_energy_J_per_m2": 0.53, "work_function_eV": 5.04, "tensile_surface_stress_averaged_over_directions_N_per_m": 0.6, "outer_atoms_move_out_from_slab_middle_A": {"Bi": -0.81}}, "structure": {"cell": {"a": 3.682, "c": 25.255}, "sites": [["Bi", "3a", 0, 0, 0], ["Sc", "3b", 0, 0, 0.5], ["S", "6c", 0, 0, 0.1101]], "relaxed_in": "r²SCAN", "starting_structure": "a calculated one from the Alexandria database", "slab": {"atoms": 40, "thickness_A": 15.8, "surface_cell": {"a": 7.36, "b": 8.68, "gamma": 102.2}}}, "ground_state": {"method": "r²SCAN", "program": "dft", "energy_above_hull_meV_per_atom": 50, "magnetic_order": "none"}, "run_times": {"this_property": ["The learned potential PET-OMat, first guess at the structure, which DFT may not use (4 atoms): 9 s on 4 vCPUs (AMD EPYC).", "The learned potential PET-OMat, screening and relaxations of candidate slabs, 3 runs (at most 112 atoms): from 40 s (1 face) to 4.2 min (12 faces) on 16 vCPUs (AMD EPYC), summing to 6.5 min.", "r²SCAN relaxation in a fixed cell, 2 runs (cell with vacuum): 23 s (20 atoms, 50 k-points, 5 steps) and 77 s (40 atoms, 25 k-points, 6 steps) on 16 vCPUs (AMD EPYC).", "r²SCAN relaxation in a fixed cell (8 atoms, 100 k-points, cell with vacuum, 4 steps): 17 s on 4 vCPUs (AMD EPYC).", "r²SCAN single point, 3 runs: from 24 s (20 atoms, 105 k-points, cell with vacuum) to 84 s (40 atoms, 56 k-points, cell with vacuum) on 16 vCPUs (AMD EPYC), summing to 2.3 min.", "r²SCAN single point, 3 runs: from 16 s (8 atoms, 225 k-points, cell with vacuum) to 52 s (4 atoms, 2,205 k-points) on 4 vCPUs (AMD EPYC), summing to 94 s.", "Together these used 2.9 vCPU-hours.", "These runs were for 3 cuts of its faces together."]}}